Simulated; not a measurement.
{"formula": "Ba5In2As", "space_group": "I4/mcm", "property": "electric field gradients and quadrupole couplings", "method": {"name": "r²SCAN", "program": "dft", "known_error": "In our tests on 74 crystals, none a known magnet or with a U, 83 quadrupole couplings lay typically 10% from the measured ones, but small ones can be far off, and in four salts with nearly degenerate d orbitals Fe's Mössbauer splittings were mostly 1.6 to 3 times too large."}, "notes": ["The gradients are for atoms at rest. Vzz is the tensor's principal value of largest size. A coupling is the size of eQVzz/h, for the isotope's tabulated quadrupole moment Q (Stone, IAEA, INDC(NDS)-0833, 2021). A site's number counts its element's sites in the structure's order.", "Spin–orbit coupling is left out, which can move the gradients at and beside In. In our tests it moved some heavy elements' by next to nothing, and Bi's in Bi₂Se₃ by over half.", "The gradients are those of the magnetic state, whose order, uneven filling of the orbitals or slight distortion can give a site a gradient or an asymmetry that the structure's symmetry forbids. Where it makes a site's atoms differ, the largest is given. An NQR line leaves out the hyperfine field of that order, which would split it."], "caution": "Some of these results are doubtful; see the notes after them.", "values": {"sites": {"Ba1": {"Vzz_1e21_V_per_m2": 10.8, "asymmetry": 0.0, "isotope": "137Ba", "quadrupole_coupling_size_MHz": 61.4, "highest_NQR_line_MHz": 30.7}, "Ba2": {"Vzz_1e21_V_per_m2": 3.39, "asymmetry": 0.51, "isotope": "137Ba", "quadrupole_coupling_size_MHz": 19.3, "highest_NQR_line_MHz": 10.1}, "In": {"Vzz_1e21_V_per_m2": 6.81, "asymmetry": 0.69, "isotope": "115In", "quadrupole_coupling_size_MHz": 127, "highest_NQR_line_MHz": 20.4}, "As": {"Vzz_1e21_V_per_m2": 4.02, "asymmetry": 0.0, "Vzz_axis": "along c", "isotope": "75As", "quadrupole_coupling_size_MHz": 30.2, "highest_NQR_line_MHz": 15.1}}}, "structure": {"cell": {"a": 8.843, "c": 16.882}, "sites": [["Ba", "4c", 0, 0, 0], ["Ba", "16l", 0.1764, 0.6764, 0.1519], ["In", "8h", 0.3852, 0.8852, 0], ["As", "4a", 0, 0, 0.25]], "relaxed_in": "r²SCAN", "starting_structure": "a guess, made by putting other elements into a known structure and scaling its cell"}, "ground_state": {"method": "r²SCAN", "program": "dft", "energy_above_hull_meV_per_atom": 70, "magnetic_order": "ferromagnetic", "kind_of_order_is_decided_in_this_method": false}, "notes_on_the_results": {"notes": ["By Löwdin's projections, As's p orbital along the axis of Vzz holds 1.33 electrons, and the two across it 1.35 each on average. These counts move charge from anions to cations, so they compare only between sites with like neighbours, and to about 0.03 electron. In our tests an imbalance of under 0.2 electron followed the gradient poorly.", "At Ba1, Ba2 and In, a coarser mesh of k-points may change the gradient by up to a quarter, or by 0.04 × 10²¹ V/m² where it is small.", "The remaining notes are on the crystal's structure and ground state.", "The magnetic order is undecided, since the lowest states are too close to rank with confidence. DFT often gives a metal weak moments that the real one lacks, so this one's may not be real."]}, "run_times": {"this_property": ["r²SCAN single point with electric field gradients, 2 runs (16 atoms, spin-polarised): 49 s (147 k-points) and 1.8 min (288 k-points) on 16 vCPUs (Intel Xeon).", "r²SCAN single point (16 atoms, 147 k-points, spin-polarised): 57 s on 16 vCPUs (Intel Xeon).", "Together these used 56 vCPU-minutes."]}}